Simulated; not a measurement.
{"formula": "Cu3VSeS3", "space_group": "R3m", "property": "Seebeck coefficient against doping and temperature", "of": {"carriers": "holes"}, "method": {"name": "Boltzmann equation at a constant relaxation time, on r²SCAN's bands with spin–orbit coupling", "program": "The DFT code and BoltzTraP2 26.3.1", "known_error": "In our only tests with gaps over 1 eV in r²SCAN, on three oxides and TiCoSb, whose gaps reach 2.2 eV, it fell short of all 14 measured coefficients, typically by a third."}, "notes": ["BoltzTraP2 interpolated the bands from 143 k-points that symmetry leaves distinct, and misses further points near the edges by about 1 meV.", "Each mass is that of one parabolic band with as many holes and the same conductivity or Seebeck coefficient. Those are of the holes alone, and count the undoped crystal's own among them.", "The values without an axis are for grains of all orientations side by side.", "While one sign of carrier conducts, the coefficient depends on how the relaxation time changes with energy, and not on its length. The second set of values has scattering in proportion to the density of states, which in doped crystals missed measurements by more, nearly always falling short, and sometimes had the wrong sign.", "Doping only moves the Fermi level in the static crystal's bands, which is crude at 10²¹ per cm³. Phonon drag and polarons are left out, and whether the crystal can be so doped or so heated isn't calculated.", "The remaining notes are on the crystal's structure and ground state.", "r²SCAN puts Cu's and Ag's filled d levels too high, so such a compound's gap is typically 0.6 to 1.1 eV too narrow, and can close."], "caution": "Some of these results are doubtful; see the notes after them.", "values": {"net_doping_per_cm3": [1e+18, 1e+19, 1e+20, 1e+21], "seebeck_coefficient_microvolt_per_K": {"300 K": [564, 368, 192, 72], "600 K": [680, 482, 290, 123], "900 K": [626, 536, 341, 157]}, "seebeck_coefficient_with_scattering_by_density_of_states_microvolt_per_K": {"300 K": [466, 274, 117, 33], "600 K": [590, 393, 207, 71], "900 K": [612, 460, 267, 102]}, "seebeck_coefficient_by_axis_microvolt_per_K": {"a": {"300 K": [567, 371, 194, 73], "600 K": [682, 484, 291, 124], "900 K": [629, 537, 342, 158]}, "c": {"300 K": [558, 363, 188, 71], "600 K": [677, 479, 287, 121], "900 K": [618, 533, 339, 156]}}, "conductivity_over_relaxation_time_1e18_per_ohm_m_s": {"300 K": [0.031, 0.31, 3.1, 28], "600 K": [0.029, 0.29, 2.9, 26], "900 K": [0.037, 0.26, 2.6, 24]}, "conductivity_over_relaxation_time_by_axis_1e18_per_ohm_m_s": {"a": {"300 K": [0.031, 0.31, 3.1, 29], "600 K": [0.029, 0.29, 2.9, 27], "900 K": [0.037, 0.27, 2.6, 24]}, "c": {"300 K": [0.032, 0.31, 3.0, 27], "600 K": [0.028, 0.28, 2.8, 25], "900 K": [0.036, 0.25, 2.5, 22]}}, "undoped_seebeck_coefficient_microvolt_per_K": {"600 K": 589, "900 K": 477}, "undoped_seebeck_coefficient_with_scattering_by_density_of_states_microvolt_per_K": {"600 K": 865, "900 K": 610}, "undoped_seebeck_coefficient_by_axis_microvolt_per_K": {"a": {"600 K": 598, "900 K": 486}, "c": {"600 K": 570, "900 K": 460}}, "undoped_conductivity_over_relaxation_time_1e18_per_ohm_m_s": {"600 K": 0.00032, "900 K": 0.021}, "undoped_conductivity_over_relaxation_time_by_axis_1e18_per_ohm_m_s": {"a": {"600 K": 0.00032, "900 K": 0.022}, "c": {"600 K": 0.00031, "900 K": 0.021}}, "undoped_carriers_of_each_sign_per_cm3": {"600 K": 8500000000000000.0, "900 K": 6.7e+17}, "fermi_level_below_the_valence_band_top_eV": {"300 K": [-0.09, -0.03, 0.04, 0.18], "600 K": [-0.26, -0.14, -0.01, 0.16], "900 K": [-0.43, -0.27, -0.09, 0.13]}, "conductivity_mass_in_electron_masses": {"300 K": [0.9, 0.91, 0.92, 1.0], "600 K": [0.97, 0.97, 0.98, 1.1], "900 K": [1.1, 1.1, 1.1, 1.2]}, "seebeck_mass_in_electron_masses": {"300 K": [1.7, 1.8, 1.9, 2.5], "600 K": [2.1, 2.1, 2.2, 2.3], "900 K": [2.2, 2.2, 2.2, 2.2]}, "highest_power_factor_over_relaxation_time_1e10_W_per_m_K2_s": {"300 K": 15, "600 K": 40, "900 K": 58}, "doping_at_that_power_factor_per_cm3": {"300 K": 7e+20, "600 K": 8e+20, "900 K": 9e+20}, "seebeck_coefficient_at_that_power_factor_microvolt_per_K": {"300 K": 89, "600 K": 140, "900 K": 166}, "with_a_coefficient_of_at_least_100_microvolt_per_K": {"highest_power_factor_over_relaxation_time_1e10_W_per_m_K2_s": {"300 K": 15}, "doping_at_that_power_factor_per_cm3": {"300 K": 5e+20}, "seebeck_coefficient_at_that_power_factor_microvolt_per_K": {"300 K": 100}}, "gap_of_these_bands_eV": 1.1}, "structure": {"cell": {"a": 7.747, "c": 9.223}, "sites": [["Cu", "9b", 0.1639, 0.8361, 0], ["V", "3a", 0, 0, 0.169], ["Se", "3a", 0, 0, 0.4227], ["S", "9b", 0.1788, 0.8212, 0.7544]], "relaxed_in": "r²SCAN", "starting_structure": "a guess, made by putting other elements into another crystal's structure, and relaxing or resizing it with learned potentials"}, "ground_state": {"method": "r²SCAN", "program": "dft", "energy_above_hull_meV_per_atom": 0, "magnetic_order": "none"}, "notes_on_the_results": {"notes": ["The undoped crystal's own electrons and holes change the coefficient by 10 μV/K or more up to 10¹⁸ per cm³ at 900 K, and the second set's often at heavier doping and lower temperature too. Those values hang on the gap, and on giving electrons and holes the same relaxation time. r²SCAN usually makes a gap too narrow. HSE06 gives these bands a gap of 1.88 eV.", "The bands have a gap of 1.10 eV, against a gap of 1.11 eV without spin–orbit coupling.", "Within 0.3 eV of their top, the valence bands have maxima at the zone-boundary point k = (0, 1, 0.5) (one valley, shared by 2 bands) and at the zone-boundary point k = (0, 1, 0.5) (one valley, 0.07 eV lower). Here k is in the reciprocal axes of the conventional cell. Valleys with a barrier of under 15 meV between them count as one.", "The undoped values hang on the gap, and the coefficient above all on the assumption that electrons and holes have the same relaxation time. At 600 K they hold only for a perfect crystal, since a real one's defects can outnumber so few carriers. At 600 K the coefficient can be tens of μV/K off, since the sums count no state over 18 kT from the Fermi level. At 300 K the gap is too wide for the sums to give them.", "The highest power factor is sought among the dopings of 10¹⁷ to 10²¹ per cm³ that give the coefficient the carriers' own sign, and leave the Fermi level within 0.5 eV of the gap. At 300 K its coefficient is under 100 μV/K in size, so the carriers' own conduction of heat would leave a poor thermoelectric."]}, "run_times": {"this_property": ["r²SCAN+SOC single point with band energies, 3 runs (8 atoms, 54 k-points): from 9 s (bands at 24 k-points) to 40 s (bands at 124 k-points) on 16 vCPUs, summing to 64 s.", "BoltzTraP2, band interpolation and Boltzmann transport (8 atoms, 16 bands, 143 irreducible k-points): 7 s on 4 vCPUs (Intel Xeon).", "BoltzTraP2, band interpolation and search for valleys (8 atoms, 16 bands, 143 irreducible k-points): 3 s on 4 vCPUs (Intel Xeon).", "Together these used 18 vCPU-minutes."]}}